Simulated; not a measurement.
{"formula": "Zr6SnSb2", "space_group": "P-62m", "property": "relaxed structure and formation energy", "method": {"name": "r²SCAN", "program": "dft", "known_error": "On compounds other than oxides and halides in our tests, it missed measured formation enthalpies by 0.06 eV per atom and volumes by 1.6% on average. Its competing phases and elements may have used any of our builds. Put on one zero, their energies agreed within 0.13 meV per atom in nine of ten, but about one magnetic run in fifty ended in another state."}, "notes": ["A learned potential took the relaxation's first steps, and DFT finished it. No distortion of lower symmetry was looked for, except any that an order of spins or orbitals brings, so the crystal may be unstable against one.", "The values with spin–orbit coupling rest on a further run, with no atom moved. All the others leave it out.", "The hull is built from a list of measured and predicted phases of these elements, in the same method. Most of those were relaxed by a learned potential and then loosely by DFT, which in a few left the potential's cell as it was.", "In our tests the cohesive energies of 22 transition metals missed by 0.4 eV per atom on average, and a compound carries its elements' errors in proportion.", "The states at the Fermi level are averaged over about 0.1 eV.", "A label such as Zr1 counts that element's sites, in the structure's order.", "The formation energy is relative to ω-Zr (lower in r²SCAN than its usual form), grey Sn and rhombohedral Sb.", "Our list of phases has no other structure of this formula, so none was compared.", "r²SCAN puts grey tin, the reference for Sn, about 0.1 eV per atom too far below white tin, the metal (against the real difference in Mehl et al., arXiv:2010.07168). So a metal's formation energy can be about 0.1 eV too high for each Sn atom, as our fit to measured intermetallics also finds, with a wide scatter. That changes its energy above the hull only where elemental Sn is a competing phase."], "values": {"formation_energy_eV_per_atom": -0.664, "energy_above_hull_meV_per_atom": 23, "cohesive_energy_eV_per_atom": 5.39, "band_gap_eV": 0.0, "states_at_fermi_level_per_eV_per_atom": 0.27, "unenhanced_sommerfeld_coefficient_mJ_per_K2_per_mol_of_atoms": 0.64, "density_g_per_cm3": 7.32, "volume_Å3_per_atom": 22.94, "magnetic_order": "none", "formation_energy_with_spin_orbit_eV_per_atom": -0.665, "band_gap_with_spin_orbit_eV": 0.0, "states_at_fermi_level_with_spin_orbit_per_eV_per_atom": 0.28, "dimensions_of_bonding": 3, "is_polar": false, "nearest_neighbours_Å": {"Zr–Sn": 2.82, "Zr–Sb": 2.9}, "neighbours": {"Zr1": "4 Sb at 3.08 Å, 1 Sn at 3.13 Å and 6 Zr (2 at 3.28 and 4 at 3.40 Å)", "Zr2": "2 Sn at 2.82 Å, 2 Sb at 2.90 Å and 8 Zr (2 at 3.28 and 6 at 3.40 Å)", "Sn": "9 Zr (6 at 2.82 and 3 at 3.13 Å) [tricapped trigonal prism]", "Sb": "9 Zr (3 at 2.90 and 6 at 3.08 Å)"}, "lowest_mixture_of_other_formulas": [{"formula": "Zr2Sb", "space_group": "I4/mmm", "share_of_atoms": 0.556, "formation_energy_eV_per_atom": -0.745, "structure_is_from": "the Materials Project"}, {"formula": "Zr5Sn3", "space_group": "P6_3/mcm", "share_of_atoms": 0.296, "formation_energy_eV_per_atom": -0.633, "structure_is_from": "the Materials Project"}, {"formula": "Zr3Sb", "space_group": "I-4", "share_of_atoms": 0.148, "formation_energy_eV_per_atom": -0.577, "structure_is_from": "the Materials Project"}], "energy_above_that_mixture_meV_per_atom": 23}, "structure": {"cell": {"a": 7.681, "c": 4.041}, "sites": [["Zr", "3f", 0.407, 0, 0], ["Zr", "3g", 0.7441, 0, 0.5], ["Sn", "1a", 0, 0, 0], ["Sb", "2d", "1/3", "2/3", 0.5]], "relaxed_in": "r²SCAN", "before_relaxation": {"source": "a calculated one from the Open Quantum Materials Database", "space_group": "P-62m", "cell": {"a": 7.706, "c": 4.032}, "sites": [["Zr", "3f", 0.407, 0, 0], ["Zr", "3g", 0.7428, 0, 0.5], ["Sn", "1a", 0, 0, 0], ["Sb", "2d", "1/3", "2/3", 0.5]]}}, "notes_on_the_results": {"notes": ["The relaxed crystal is itself among the listed phases, one from OQMD.", "No lower state came from starting with parallel spins.", "It has no gap, as the valence and conduction bands overlap, by at least 0.58 eV.", "With spin–orbit coupling it has no gap, as the valence and conduction bands overlap by at least 0.55 eV. Without it there is none, as they overlap by at least 0.58 eV. The two overlaps come from different k-points, so a change in them needn't all be the coupling's."]}, "run_times": {"relaxation_and_ground_state": ["The learned potential PET-MAD, first guess at the structure, which DFT may not use (9 atoms): 14 s on 4 vCPUs (AMD EPYC).", "r²SCAN single point, 5 runs (9 atoms): from 13 s (225 k-points, light settings) to 24 s (225 k-points, spin-polarised, light settings) on 4 vCPUs (AMD EPYC), summing to 99 s.", "r²SCAN relaxation (9 atoms, 250 k-points, 6 steps): 31 s on 4 vCPUs (AMD EPYC).", "r²SCAN single point with band energies, 2 runs (9 atoms, 250 k-points): 12 s (bands at 120 k-points) and 22 s (bands at 331 k-points) on 16 vCPUs (AMD EPYC).", "r²SCAN single point with band energies (9 atoms, 250 k-points, bands at 20 k-points): 21 s on 4 vCPUs (AMD EPYC).", "r²SCAN single point with density of states (9 atoms, 112 k-points, 896-point k-mesh for the density of states): 20 s on 4 vCPUs (AMD EPYC).", "r²SCAN+SOC single point with density of states (9 atoms, 112 k-points, 896-point k-mesh for the density of states): 24 s on 16 vCPUs (AMD EPYC).", "r²SCAN+SOC single point with band energies (9 atoms, 112 k-points, bands at 10 k-points): 14 s on 16 vCPUs (AMD EPYC).", "Together these used 32 vCPU-minutes."]}}